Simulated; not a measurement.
{"formula": "SrCa3Ag4", "space_group": "Pmm2", "property": "plasma frequency and Fermi velocity", "method": {"name": "r²SCAN", "program": "The DFT code and BoltzTraP2 26.3.1", "known_error": "In our tests on 28 metals, its plasma frequencies missed the measured ones by 13% in the median and were mostly too high, most of all in the magnets Fe and FeSn, at 1.7 and 2.6 times the measured."}, "notes": ["BoltzTraP2 interpolated the bands from 420 irreducible k-points. The sums over the Fermi surface are at 300 K, without spin–orbit coupling. The plasma frequency is Drude's, unscreened. All electrons are taken to have one mean free path λ, which isn't calculated. Correlations that make electrons heavier are left out."], "structure": {"cell": {"a": 4.178, "b": 4.676, "c": 11.474}, "sites": [["Sr", "1a", 0, 0, 0], ["Ca", "1b", 0, 0.5, 0.2919], ["Ca", "1c", 0.5, 0, 0.5037], ["Ca", "1d", 0.5, 0.5, 0.7757], ["Ag", "1a", 0, 0, 0.7104], ["Ag", "1b", 0, 0.5, 0.5686], ["Ag", "1c", 0.5, 0, 0.2255], ["Ag", "1d", 0.5, 0.5, 0.0811]], "relaxed_in": "r²SCAN", "starting_structure": "a calculated one from the Materials Project"}, "values": {"plasma_frequency_eV": 4.23, "rms_fermi_velocity_1e5_m_per_s": 5.55, "resistivity_times_mean_free_path_1e-16_ohm_m2": 17.6, "lowest_plasma_frequency_eV": 3.66, "highest_plasma_frequency_eV": 4.96, "resistivity_times_mean_free_path_along_best_axis_1e-16_ohm_m2": 13.1, "resistivity_times_mean_free_path_along_worst_axis_1e-16_ohm_m2": 23.1}, "ground_state": {"method": "r²SCAN", "program": "dft", "energy_above_hull_meV_per_atom": 9, "magnetic_order": "none"}, "notes_on_the_results": {"notes": ["The plasma frequency is 4.96 eV along b, 3.94 along a and 3.66 along c, with a root mean square of 4.23. On their own k-mesh, these sums have 0.62 states per eV and atom at the Fermi level.", "The resistivity times λ is 13.1 × 10⁻¹⁶ Ω m² along b, 19.5 along a and 23.1 along c, with a harmonic mean of 17.6."]}, "run_times": {"this_property": ["r²SCAN single point with band energies (8 atoms, 210 k-points, bands at 72 k-points): 40 s on 4 vCPUs (AMD EPYC).", "r²SCAN single point with band energies, 4 runs (8 atoms, 210 k-points): from 13 s (bands at 168 k-points) to 21 s (bands at 320 k-points) on 16 vCPUs (AMD EPYC), summing to 73 s.", "BoltzTraP2, band interpolation and Boltzmann transport, 3 runs (8 atoms): from 6 s (6 bands, 72 irreducible k-points) to 7 s (7 bands, 420 irreducible k-points) on 4 vCPUs (AMD EPYC), summing to 20 s.", "Together these used 23 vCPU-minutes."]}}